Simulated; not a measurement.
{"formula": "Co2Al5", "space_group": "P6_3/mmc", "property": "sound speeds, the Debye temperature, and rough estimates of the thermal conductivity", "method": {"name": "Christoffel's equation for sound, starting from the crystal as relaxed in r²SCAN+D4", "program": "dft", "run_in": "r²SCAN+D4", "by_quantity": ["Debye temperature, longitudinal speed of sound, transverse speed of sound: r²SCAN+D4, from the elastic constants"], "in_general": "The elastic constants, from strained cells in the ground state's own method, give the speeds and the Debye temperature. Cahill's model gives the conductivity of a glass, and Slack's formula a rough one for the crystal, with no scattering calculated and the anharmonicity guessed from Poisson's ratio. In our test on 51 measured crystals, with r²SCAN's elastic constants, Slack's was typically off by a factor of 2.6, either way. The ground state's own program gives the stresses. Our own scripts fit the elastic constants to them, and apply the published formulas."}, "values": {"longitudinal_sound_speed_of_a_polycrystal_in_km/s": 7.78, "shear_sound_speed_of_a_polycrystal_in_km/s": 4.66, "Debye_mean_of_the_sound_speeds_in_km/s": 5.15, "highest_sound_speed_in_any_direction_in_km/s": 8.08, "lowest_sound_speed_in_any_direction_in_km/s": 4.29, "acoustic_impedance_of_a_polycrystal_in_MRayl": 35.0, "Debye_temperature_from_the_elastic_constants_in_K": 646, "least_lattice_thermal_conductivity_at_300_K_by_Cahill's_model_in_W/(m_K)": 1.31, "lattice_thermal_conductivity_at_300_K_by_Slack's_formula_in_W/(m_K)": null}, "structure": {"cell": {"a": 7.587, "c": 7.495}, "sites": [["Co", "2c", "1/3", "2/3", 0.25], ["Co", "6h", 0.8732, 0.7464, 0.25], ["Al", "2a", 0, 0, 0], ["Al", "6h", 0.532, 0.064, 0.25], ["Al", "12k", 0.194, 0.388, 0.0607]], "relaxed_in": "r²SCAN+D4", "starting_structure": "a measured one from the Crystallography Open Database"}, "notes_on_the_results": {"notes": ["Sound, from the elastic constants by the DFT code's r²SCAN+D4: in a polycrystal 7.78 km/s lengthwise and 4.66 in shear, from a bulk modulus of 142 GPa, a shear modulus of 97.5 GPa and a density of 4.49 g/cm³. Its acoustic impedance is 35.0 MRayl.", "The three waves' speeds in km/s are 7.57, 4.93 and 4.29 along a; 8.08, 4.93 and 4.93 along c. Over all directions they range from 4.29 to 8.08.", "Debye temperature: 646 K, from a mean speed of 5.15 km/s, which is over the single crystal's directions and weights the slowest waves most.", "Cahill's model gives 1.31 W/(m K) at 300 K for the conductivity that its lattice would have as a glass, which is roughly the least that it could have.", "In r²SCAN+D4 it is a metal, whose electrons carry and scatter heat, so Slack's estimate is left out.", "A scan of these strained cells with the program dftd4 found no sharp step in D4."]}, "run_times": {"this_calculation": ["r²SCAN+D4 relaxation in a fixed cell for the elastic constants, 5 runs (28 atoms, 9×9×9 k-mesh): from 30 s (2 steps) to 7.6 min (5 steps) on 16 vCPUs, summing to 13 min.", "dftd4, D4 dispersion coefficients under strain (28 atoms): 1 s on 4 vCPUs (Intel Xeon).", "Together these used 3.5 vCPU-hours."]}}